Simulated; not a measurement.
{"formula": "Mg2Si", "space_group": "Fm-3m", "property": "relaxed structure and ground state", "method": {"name": "optB86b-vdW", "program": "VASP 6.6.1", "in_general": "The crystal is relaxed with density functional theory in VASP, a plane-wave PAW code, using optB86b-vdW, a nonlocal van der Waals functional, with spin. DFT starts from a learned potential's guess (PET-MAD or PET-OMat) where that lies near the starting structure, and from the starting structure too where the guess goes far. A few collinear magnetic orders are tried wherever a moment survives, and the relaxation keeps the starting symmetry unless such an order lowers it. All this is at 0 K, for perfectly ordered crystals, without zero-point energy, spin–orbit coupling or a Hubbard U. VASP gives the energies, forces and stresses, and our own optimiser moves the atoms and the cell, with the stress corrected for the finite cutoff."}, "structure": {"cell": {"a": 6.341}, "sites": [["Mg", "8c", 0.25, 0.25, 0.25], ["Si", "4a", 0, 0, 0]], "relaxed_in": "optB86b-vdW", "starting_structure": "a measured one from the Crystallography Open Database", "before_relaxation": {"space_group": "Fm-3m", "cell": {"a": 6.35}, "sites": [["Mg", "8c", 0.25, 0.25, 0.25], ["Si", "4a", 0, 0, 0]]}}, "values": {"volume_Å3_per_atom": 21.25, "density_g_per_cm3": 2.0, "formation_energy_eV_per_atom": -0.176, "band_gap_eV": 0.24, "least_direct_gap_eV": 1.94, "magnetic_order": "none"}, "measured": ["Measured at an unlisted temperature: a = 6.350 Å (Zeitschrift für Metallkunde 66, 605, 1975; COD 1537740). The relaxed volume is 0.4% smaller."], "notes_on_the_results": {"notes": ["Relaxed Mg₂Si: space group Fm-3m, 3 atoms in the primitive cell, 21.25 Å³ per atom, 2.00 g/cm³", "Neighbours: Mg has 4 Si at 2.75 Å and 6 Mg at 3.17 Å. Si has 8 Mg at 2.75 Å [cube].", "Formation energy: −0.176 eV per atom, from hcp Mg (space group P6_3/mmc) and Si (space group Fd-3m).", "Magnetism: no moments survive from a start with parallel spins.", "Band gap (optB86b-vdW): 0.24 eV, indirect, from Γ to X. The least direct gap is 1.94 eV, at Γ."]}, "run_times": {"this_calculation": ["VASP, optB86b-vdW single point, 2 runs (3 atoms): 9 s (4×4×4 k-mesh, spin-polarised, light settings) and 15 s (7×7×7 k-mesh) on 16 vCPUs (AMD EPYC).", "The learned potential PET-OMat, finite-difference Hessian to precondition DFT's relaxation (3 atoms): 10 s on 4 vCPUs (AMD EPYC).", "VASP, optB86b-vdW relaxation (3 atoms, 5×5×5 k-mesh, 3 steps): 35 s on 16 vCPUs (Intel Xeon).", "VASP, optB86b-vdW single point with band energies (3 atoms, 7×7×7 k-mesh, bands at 101 k-points): 25 s on 16 vCPUs (AMD EPYC).", "Together these used 23 vCPU-minutes."]}}